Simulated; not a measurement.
{"formula": "NaLiNi(PO4)F", "space_group": "P2_1/c", "property": "Bader charges", "method": {"name": "r²SCAN+U (U = 2.4 eV on Ni), with Bader's analysis of the density", "program": "our DFT code", "known_error": "In our tests on over 100 crystals, our DFT code's and VASP's mean charges of an element differed by 0.01 e in the median, and by about 0.3 e at most, in perchlorates, where our DFT code's match a calculation with all the electrons."}, "notes": ["Sites are numbered by element in the order of the structure's list, and are given only where an element's atoms differ by 0.05 e or more.", "A Bader charge is not an oxidation state: in a salt it's usually smaller, and in an alloy it also counts how the atoms share the space.", "Our own script averages the atoms' charges, and gives any maximum of the density on a bond between two like atoms of a non-metal or metalloid to those atoms.", "The remaining notes are on the crystal's structure and ground state.", "In our tests on oxides of divalent Mn or Ni, the gap in r²SCAN with a U was mostly too narrow, by up to 1.8 eV.", "r²SCAN+U can choose the wrong magnetic order, or give one to a crystal that really has none."], "caution": "The crystal's structure or ground state is in some doubt; see the notes after the results.", "structure": {"cell": {"a": 6.782, "b": 11.174, "c": 5.011, "beta": 89.68}, "sites": [["Na", "4e", 0.0123, 0.1658, 0.2466], ["Li", "4e", 0.2386, 0.08, 0.7347], ["Ni", "4e", 0.4799, 0.1722, 0.266], ["P", "4e", 0.2561, 0.5817, 0.7263], ["O", "4e", 0.0433, 0.6244, 0.7633], ["O", "4e", 0.2826, 0.0417, 0.359], ["O", "4e", 0.3043, 0.5731, 0.4239], ["O", "4e", 0.3968, 0.6714, 0.8637], ["F", "4e", 0.29, 0.2118, 0.9622]], "relaxed_in": "r²SCAN+U (U = 2.4 eV on Ni)", "starting_structure": "a measured one from the Crystallography Open Database"}, "values": {"mean_charges_e": {"Na": 0.9, "Li": 0.91, "Ni": 1.43, "P": 3.87, "O": -1.57, "F": -0.82}, "charges_of_unlike_sites_e": {"O1": -1.62, "O2": -1.57, "O3": -1.57, "O4": -1.53}, "mean_basin_volumes_Å3": {"Na": 8.4, "Li": 3.1, "Ni": 8.8, "P": 2.8, "O": 14.9, "F": 12.2}}, "ground_state": {"method": "r²SCAN+U", "program": "our DFT code", "energy_above_hull_meV_per_atom": 0, "magnetic_order": "ferromagnetic", "kind_of_order_is_decided_in_this_method": false}, "notes_on_the_results": {"notes": ["The remaining notes are on the crystal's structure and ground state.", "The magnetic order is undecided, since the lowest states are too close to rank with confidence.", "The gap depends on the order: in r²SCAN+U and on the same k-points, another state, with opposed spins and no net moment, has a gap that is 0.07 eV wider."]}, "run_times": {"this_property": ["Our DFT code, r²SCAN+U single point with Bader charges (36 atoms, 108 k-points, spin-polarised): 93 s on 16 vCPUs (AMD EPYC)."]}}